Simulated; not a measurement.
{"formula": "Cu3O2(AsO4)", "space_group": "Cmc2_1", "property": "spontaneous polarisation and its reversal", "method": {"name": "r²SCAN, with a search for a non-polar structure from which the Berry phase could be followed, at 0 K", "program": "The DFT code, with our own scripts for that search", "known_error": "The error of these figures isn't known, since our tests against measurement counted no such run."}, "notes": ["References were sought only in the crystal's primitive cell. An antipolar order that needs a larger cell wasn't tried, and could lie far lower, even below the crystal.", "The remaining notes are on the crystal's structure and ground state.", "r²SCAN can choose the wrong magnetic order, or give one to a crystal that really has none."], "caution": "Some of these results are doubtful; see the notes after them.", "values": {"spontaneous_polarisation_μC_per_cm2": null, "switching_barrier_upper_bound_meV_per_atom": null, "polar_well_depth_upper_bound_meV_per_atom": null, "ideal_switching_field_upper_bound_MV_per_cm": null}, "structure": {"cell": {"a": 8.083, "b": 11.538, "c": 5.214}, "sites": [["Cu", "4a", 0, 0.0077, 0], ["Cu", "8b", 0.1875, 0.3745, 0.1351], ["As", "4a", 0, 0.3009, 0.5831], ["O", "4a", 0, 0.3249, 0.9054], ["O", "4a", 0, 0.421, 0.3827], ["O", "8b", 0.1552, 0.0153, 0.7479], ["O", "8b", 0.17, 0.2328, 0.4738]], "relaxed_in": "r²SCAN", "starting_structure": "a calculated one from the Alexandria database"}, "ground_state": {"method": "r²SCAN", "program": "dft", "energy_above_hull_meV_per_atom": 70, "magnetic_order": "antiferromagnetic", "kind_of_order_is_decided_in_this_method": false}, "notes_on_the_results": {"notes": ["No polarisation or barrier is given. The reference is a non-polar structure halfway to the reversed crystal, but it came out with no gap, or one under 0.15 eV, which in a magnet may be a failing of the calculation. Each atom is taken straight to a nearby place of its kind in the reversed copy, so routes on which a group turns far, and most on which layers slide, aren't tried.", "Relaxed with its symmetry held, the reference has space group Cmcm, and came out 234 meV per atom above the crystal.", "With its own axes and origin, it has a = 8.153 Å, b = 10.786 Å and c = 5.163 Å, with Cu at 4c (0, 0.0276, 0.25), Cu at 8g (0.1872, 0.4045, 0.25), As at 4c (0, 0.6941, 0.25), O at 4c (0, 0.305, 0.25), O at 4c (0, 0.5375, 0.25), O at 8e (0.1565, 0, 0) and O at 8g (0.185, 0.7522, 0.25).", "Another reference, in space group P-1, lies 279 meV per atom above the crystal. It gives no polarisation, since it came out with no gap, or one under 0.15 eV, which in a magnet may be a failing of the calculation.", "Another reference, in space group Cmcm, lies 387 meV per atom above the crystal. It gives no polarisation, since it came out with no gap, or one under 0.15 eV, which in a magnet may be a failing of the calculation.", "The lowest reference did relax, but we give no depth for the polar well where a calculation on its route failed or is in doubt.", "The search went on to far references, which take a large shear, or a shift of over 1.2 Å for some atom or 0.56 Å as a root mean square, but any that DFT was given couldn't be relaxed, or changed too far as it relaxed.", "The remaining notes are on the crystal's structure and ground state.", "The magnetic order is undecided, since the lowest states are too close to rank with confidence.", "The gap depends on the order: in r²SCAN and on the same k-points, another state, with a net moment of 2.0 μB per formula unit, has a gap that is 0.05 eV narrower.", "Without a U, the gap in r²SCAN of a compound with moments on an open d shell can be several times too narrow."]}, "run_times": {"this_property": ["r²SCAN relaxation, 11 runs (20 atoms, spin-polarised): from 29 s (150 k-points, 3 steps) to 2.4 min (72 k-points, 21 steps) on 16 vCPUs (AMD EPYC), summing to 13 min.", "r²SCAN single point, 5 runs (20 atoms, spin-polarised): from 38 s (280 k-points) to 76 s (400 k-points) on 16 vCPUs (AMD EPYC), summing to 4.2 min.", "Together these used 4.5 vCPU-hours."]}}